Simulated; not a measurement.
{"formula": "Na2PtCl2F4", "space_group": "C2/m", "property": "effective masses", "method": {"name": "r²SCAN without spin–orbit coupling or phonons, as the bare bands' conductivity masses, averaged over each edge's carriers at 300 K", "program": "The DFT code and BoltzTraP2 26.3.1"}, "notes": ["A carrier's mass is the harmonic mean over directions.", "The distance to the next band is the least at one k-point, among the states within 0.1 eV of the edge.", "Values are capped at 50 mₑ. A heavier mass is only rough, and the interpolation's noise can make it far too light.", "Coordinates of k are in the reciprocal axes of the conventional cell.", "The remaining notes are on the crystal's structure and ground state.", "In our tests on compounds of Rh, Ir, Pd, Pt or Au with oxygen or a halogen, the gap in r²SCAN was typically 30 to 50% narrower than HSE06's, which may itself be too wide."], "caution": "Some of these results are doubtful; see the notes after them.", "values": {"electron_mass_mₑ": 7.6, "electron_masses_by_direction_mₑ": {"along b": 3.3, "at 14° from c": 17, "at 14° from the normal to the bc plane": 37}, "electron_density_of_states_mass_mₑ": 8.1, "effective_density_of_conduction_states_at_300_K_per_cm3": 5.7e+20, "conduction_bottom_at": "zone-boundary point k = (0, 0, 0.5)", "distance_to_the_next_conduction_band_eV": 0.51, "hole_mass_mₑ": 2.0, "hole_masses_by_direction_mₑ": {"at 25° from the normal to the ab plane": 0.85, "along b": 3.4, "along [10−1]": "over 50"}, "hole_density_of_states_mass_mₑ": 4.9, "effective_density_of_valence_states_at_300_K_per_cm3": 2.7e+20, "valence_top_at": "zone-boundary point k = (1, 0, 0)", "distance_to_the_next_valence_band_eV": 0.23}, "structure": {"cell": {"a": 10.523, "b": 5.574, "c": 6.57, "beta": 111.15}, "sites": [["Na", "4i", 0.2628, 0, 0.8305], ["Pt", "2a", 0, 0, 0], ["Cl", "4i", 0.1775, 0, 0.3328], ["F", "8j", 0.1015, 0.2395, 0.9034]], "relaxed_in": "r²SCAN", "starting_structure": "a calculated one from the Alexandria database"}, "ground_state": {"method": "r²SCAN", "program": "dft", "energy_above_hull_meV_per_atom": 46, "magnetic_order": "none"}, "notes_on_the_results": {"notes": ["Holes, whose edge lies at the zone-boundary point k = (1, 0, 0): 0.85 mₑ at 25° from the normal to the ab plane, 3.40 along b and 120 along [10−1], with a harmonic mean of 2.04. Their density-of-states mass, with all bands and valleys, is 4.89 mₑ. At the edge's own wavevector, the next band lies 0.41 eV lower. Among the states within 0.1 eV of the edge, that vertical distance falls to about 0.23 eV."], "on_the_method": {"known_error": "We have no test on bands as narrow as its electrons', whose masses depend strongly on the functional, and whose real carriers often hop as small polarons."}}, "run_times": {"this_property": ["r²SCAN single point with band energies (9 atoms, 48 k-points, bands at 88 k-points): 27 s on 4 vCPUs (Intel Xeon).", "r²SCAN single point with band energies, 4 runs (9 atoms, 48 k-points): from 7 s (bands at 286 k-points) to 16 s (bands at 320 k-points) on 16 vCPUs (Intel Xeon), summing to 42 s.", "BoltzTraP2, band interpolation and Boltzmann transport (9 atoms, 4 bands, 599 irreducible k-points): 10 s on 4 vCPUs (AMD EPYC).", "Together these used 14 vCPU-minutes."]}}